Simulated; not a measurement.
{"material": "amorphous SiO₂/largely crystalline HfO₂ with an oxide layer of 75% Ta and 25% P", "family": "dipole layers between amorphous silica and largely crystalline hafnia", "design": {"dopant": "Ta", "codopant": "P", "share": 25}, "added_cations_1e14_per_cm2": {"P": 1.81, "Ta": 5.44}, "method": "Learned potentials made this structure. NEP89 quenched the two films, and PET-MAD relaxed them, and then, with every mass set to 25 u, melted the middle of the stack at 5000 K, held it at 3200 K for 4.5 ps, cooled it to 1400 K in 9 ps and then to 100 K, and relaxed it. r²SCAN at 500 eV (PAW, Γ point, dipole correction) then relaxed it for up to 12 steps, towards 0.12 eV/Å. Atoms tagged 0 stayed where the potentials put them, and those tagged 2 moved as one body. The undoped stacks' and crystalline oxides' values were calculated beforehand in the DFT code, with the same PAW files. A threshold shift is the vacuum step of a blank, which is the same stack with a layer of HfO₂, less this stack's. In trials with P alone, no chain of bonds joined the silica to the hafnia in 3 of 16 cells. The shift of such a cell is that of two separate faces with the oxide between them, and not of a bonded gate stack.", "check_against_measurements": "This method missed its check: for six elements, differences between mean shifts were 0.32 V off, where 0.25 was allowed and predicting no change gives 0.44. That supports a large change's direction, and not its size. The other quantities are unchecked.", "limits": "There is no silicon channel, gate metal or fixed charge, and the layer was put at the interface by hand. The potentials have no explicit long-range electrostatics. PET-MAD's energies favour large dipoles more than r²SCAN's do, so it probably exaggerates differences between layers. The slab's free faces can set its gap. The melt's height is fixed by an assumed volume for each oxide, which the added thickness mostly repeats.", "note": "This is one small glass. Its step scatters from glass to glass by 0.6 to 1.2 V, depending on the layer, so only the mean of many is a prediction. A state's shares are as the DFT code divides it among the atoms, and another division would give other shares.", "zero_of_the_shifts": "The blank only adds HfO₂ to HfO₂, which should shift nothing, yet its vacuum step lies 0.26 ± 0.05 V from that of the stack with no layer, for an unknown cause. So the zero of these shifts is unsure by about that much, and those from the blank were mostly more negative than the measured ones. This layer's mean shift is negative from the blank and positive from the stack with no layer, so the calculation doesn't show which way it moves a threshold.", "threshold_shift_of_all_cells_V": {"mean": -0.209, "standard_error": 0.077, "cells": 125, "mean_from_the_stack_with_no_layer": 0.042}, "r2SCAN": {"vacuum_step_hafnia_less_silica_eV": -0.305, "slab_gap_eV": 3.522, "highest_filled_state_shares": {"Si": 0.0, "O": 0.96, "Hf": 0.04, "Ta": 0.0, "P": 0.0}, "lowest_empty_state_shares": {"Si": 0.01, "O": 0.33, "Hf": 0.02, "Ta": 0.63, "P": 0.0}, "threshold_shift_V": -1.321, "largest_force_left_eV_per_angstrom": 0.79, "dopants": {"P": {"effective_coordination_number": 3.96, "oxygen_bond_angstrom": 1.529, "share_of_its_oxygens_on_Si": 0.25, "share_of_its_oxygens_on_Hf": 0.25}, "Ta": {"effective_coordination_number": 4.81, "oxygen_bond_angstrom": 1.92, "share_of_its_oxygens_on_Si": 0.23, "share_of_its_oxygens_on_Hf": 0.5}}, "Si_O_Si_bridges": 44, "oxygens_on_one_Si": 8, "O_O_bonds": 0}, "structure_from_the_learned_potentials": {"cell_angstrom": [10.5, 10.5, 30.0], "elements": "Si Si O O Si O O Si O Si Si Si O O O O Si Si O O O O Si O O O O O Si O Si O O O O O Si O Si O Si O O O O O O O O O Si O Si Si Si Si O Si O O O O O Si Si O O O O O O Si O O O O O O Hf O O O O O Hf O O Hf O Hf O O Hf O O O Hf Hf O Hf Hf O O Hf O O O O Hf Hf O Hf Hf Hf O O O O Hf O O O O O O O Hf O Hf Hf O O Hf O O O O Hf Hf Hf O Hf O O O O Ta O O P O O O O O O O Ta O Ta Ta O O O O O Ta Ta O O P O", "tags": "1001111011100101110100101010010110101001110001111110100011100001001110101122122121122222211111211212222112122221212111122211111121222121212111221111111111111111111111111111", "positions_angstrom": [[5.755, 7.628, 13.194], [10.06, 7.42, 6.369], [2.42, 7.739, 7.507], [5.274, 0.084, 10.654], [2.06, 10.09, 13.391], [0.779, 3.48, 9.628], [6.086, 5.231, 10.481], [6.4, 3.985, 6.915], [4.142, 1.791, 12.412], [3.893, 0.577, 11.355], [8.484, 2.188, 11.332], [7.18, 6.887, 6.062], [9.618, 8.591, 7.421], [3.322, 3.184, 14.622], [2.889, 2.609, 8.431], [0.732, 9.626, 10.08], [0.656, 3.299, 11.232], [7.47, 4.768, 9.732], [6.654, 5.325, 5.973], [3.677, 8.294, 9.894], [2.307, 5.9, 5.712], [6.117, 7.909, 5.332], [4.623, 4.829, 11.079], [0.992, 3.598, 6.905], [4.229, 3.671, 10.043], [8.722, 7.001, 5.503], [9.551, 8.095, 11.334], [6.251, 1.048, 8.479], [8.091, 9.01, 7.785], [4.513, 4.568, 12.661], [3.432, 8.661, 8.357], [1.962, 3.191, 12.171], [1.962, 1.149, 13.775], [0.709, 1.144, 8.353], [8.092, 3.488, 10.476], [4.889, 4.062, 7.485], [8.424, 6.978, 11.602], [2.571, 5.163, 8.186], [4.986, 8.916, 5.957], [2.572, 0.966, 10.469], [1.663, 0.218, 9.332], [0.662, 9.58, 12.783], [0.806, 8.001, 5.465], [0.138, 6.085, 7.13], [6.625, 2.439, 6.334], [3.193, 5.888, 15.176], [7.791, 0.906, 10.694], [7.029, 7.607, 12.168], [10.464, 4.647, 11.916], [8.364, 6.068, 10.245], [3.284, 7.4, 11.173], [2.778, 10.134, 8.35], [0.528, 8.718, 11.406], [1.266, 2.675, 8.24], [3.678, 4.028, 8.551], [6.469, 0.862, 6.854], [10.11, 2.07, 11.422], [2.874, 2.401, 13.26], [7.967, 2.323, 12.831], [7.447, 4.266, 8.114], [7.717, 10.283, 6.798], [4.834, 8.659, 7.563], [3.55, 8.438, 5.27], [6.67, 0.203, 9.789], [1.484, 5.181, 6.96], [7.299, 7.582, 7.548], [8.948, 6.17, 12.97], [7.506, 9.394, 9.268], [6.901, 0.25, 17.115], [5.354, 0.035, 5.929], [3.456, 5.883, 10.709], [2.321, 7.546, 5.892], [5.102, 7.322, 19.805], [1.626, 4.471, 17.118], [3.666, 4.326, 24.679], [6.111, 7.821, 24.726], [0.132, 2.48, 18.969], [6.43, 6.069, 22.914], [7.547, 0.821, 23.194], [10.088, 0.496, 20.261], [3.71, 6.066, 22.718], [4.549, 8.392, 16.736], [2.095, 9.812, 19.042], [8.964, 9.568, 22.717], [7.548, 4.32, 23.2], [8.918, 7.821, 24.675], [3.664, 0.822, 24.669], [2.299, 7.818, 23.196], [6.106, 0.816, 24.719], [1.286, 4.078, 19.373], [2.566, 8.095, 20.952], [10.157, 8.961, 18.418], [5.871, 8.266, 18.315], [6.415, 5.245, 18.686], [8.912, 0.823, 24.671], [7.797, 3.604, 16.472], [8.895, 9.359, 20.594], [10.212, 6.068, 24.303], [10.318, 7.937, 20.839], [2.299, 4.32, 23.2], [4.964, 9.566, 24.298], [6.429, 2.571, 22.912], [1.184, 9.569, 22.916], [3.449, 2.409, 16.883], [7.723, 0.767, 21.017], [6.11, 4.316, 24.73], [1.854, 1.307, 17.004], [8.958, 2.574, 22.718], [4.961, 6.067, 24.306], [2.296, 0.821, 23.198], [3.709, 2.577, 22.72], [9.399, 6.037, 20.667], [7.551, 7.818, 23.2], [6.421, 0.745, 19.308], [1.18, 6.068, 22.909], [2.955, 2.96, 18.808], [5.633, 9.016, 14.073], [1.971, 7.258, 17.446], [9.154, 2.365, 20.471], [8.916, 4.326, 24.676], [3.712, 9.566, 22.714], [1.179, 2.569, 22.909], [2.511, 0.948, 21.092], [7.704, 7.564, 21.132], [0.756, 5.985, 19.469], [8.79, 6.624, 18.834], [3.837, 2.662, 20.648], [4.949, 4.097, 16.478], [10.211, 9.568, 24.305], [6.046, 5.797, 20.687], [0.861, 7.816, 24.726], [0.855, 0.821, 24.727], [4.961, 2.569, 24.305], [2.334, 4.045, 21.061], [0.859, 4.317, 24.726], [7.595, 2.565, 19.09], [3.668, 7.82, 24.668], [0.593, 0.57, 18.364], [10.21, 2.569, 24.303], [3.562, 9.867, 20.525], [7.73, 4.69, 21.063], [1.315, 7.92, 19.397], [6.435, 9.567, 22.906], [8.958, 6.071, 22.717], [7.425, 9.378, 19.181], [2.599, 9.25, 14.687], [1.52, 6.032, 16.175], [4.868, 9.909, 18.903], [5.048, 1.0, 20.744], [10.098, 5.189, 13.331], [9.451, 4.086, 14.205], [10.115, 6.636, 16.276], [10.149, 4.121, 20.722], [3.267, 9.888, 12.298], [8.783, 9.351, 16.07], [5.238, 2.198, 18.18], [8.161, 1.117, 15.171], [7.918, 2.944, 14.62], [0.757, 5.763, 14.087], [8.991, 7.699, 17.32], [6.482, 3.66, 17.814], [5.753, 6.371, 14.232], [9.334, 0.889, 17.346], [4.365, 0.798, 15.908], [7.179, 7.501, 16.965], [6.254, 3.592, 14.35], [4.671, 4.818, 14.605], [4.342, 9.546, 15.381], [5.068, 4.161, 20.781], [4.379, 7.548, 12.35], [8.279, 0.234, 16.468], [1.712, 7.605, 11.513]]}, "structure_after_r2SCAN": {"cell_angstrom": [10.5, 10.5, 30.0], "elements": "Si Si O O Si O O Si O Si Si Si O O O O Si Si O O O O Si O O O O O Si O Si O O O O O Si O Si O Si O O O O O O O O O Si O Si Si Si Si O Si O O O O O Si Si O O O O O O Si O O O O O O Hf O O O O O Hf O O Hf O Hf O O Hf O O O Hf Hf O Hf Hf O O Hf O O O O Hf Hf O Hf Hf Hf O O O O Hf O O O O O O O Hf O Hf Hf O O Hf O O O O Hf Hf Hf O Hf O O O O Ta O O P O O O O O O O Ta O Ta Ta O O O O O Ta Ta O O P O", "tags": "1001111011100101110100101010010110101001110001111110100011100001001110101122122121122222211111211212222112122221212111122211111121222121212111221111111111111111111111111111", "positions_angstrom": [[5.9, 7.501, 13.066], [10.06, 7.42, 6.369], [2.42, 7.739, 7.507], [5.28, 0.01, 10.596], [2.145, 9.974, 13.353], [0.818, 3.439, 9.646], [6.326, 4.879, 10.647], [6.4, 3.985, 6.915], [4.202, 1.72, 12.354], [3.92, 0.509, 11.314], [8.574, 2.208, 11.296], [7.18, 6.887, 6.062], [9.618, 8.591, 7.421], [3.422, 3.096, 14.546], [2.889, 2.609, 8.431], [0.804, 9.55, 10.038], [0.684, 3.168, 11.236], [7.632, 4.634, 9.711], [6.654, 5.325, 5.973], [3.731, 8.314, 9.877], [2.307, 5.9, 5.712], [6.117, 7.909, 5.332], [4.768, 4.702, 11.044], [0.992, 3.598, 6.905], [4.283, 3.598, 9.998], [8.722, 7.001, 5.503], [9.668, 7.998, 11.202], [6.251, 1.048, 8.479], [8.091, 9.01, 7.785], [4.504, 4.486, 12.595], [3.432, 8.661, 8.357], [1.994, 3.132, 12.168], [2.039, 1.04, 13.702], [0.709, 1.144, 8.353], [8.455, 3.337, 10.157], [4.889, 4.062, 7.485], [8.528, 6.911, 11.486], [2.571, 5.163, 8.186], [4.986, 8.916, 5.957], [2.577, 0.939, 10.471], [1.664, 0.21, 9.328], [0.767, 9.421, 12.727], [0.806, 8.001, 5.465], [0.138, 6.085, 7.13], [6.625, 2.439, 6.334], [3.324, 5.879, 14.927], [7.71, 0.949, 10.813], [7.118, 7.541, 11.984], [10.398, 4.47, 11.871], [8.459, 5.99, 10.143], [3.42, 7.319, 11.099], [2.778, 10.134, 8.35], [0.649, 8.592, 11.335], [1.266, 2.675, 8.24], [3.678, 4.028, 8.551], [6.469, 0.862, 6.854], [10.183, 1.891, 11.415], [2.934, 2.309, 13.202], [8.042, 2.775, 12.663], [7.447, 4.266, 8.114], [7.717, 10.283, 6.798], [4.834, 8.659, 7.563], [3.55, 8.438, 5.27], [6.693, 0.221, 9.805], [1.484, 5.181, 6.96], [7.299, 7.582, 7.548], [9.038, 6.148, 12.869], [7.571, 9.438, 9.275], [7.278, 0.454, 16.703], [5.354, 0.035, 5.929], [3.794, 5.882, 10.507], [2.321, 7.546, 5.892], [5.302, 7.573, 19.785], [1.544, 4.582, 16.852], [3.998, 4.292, 24.194], [6.444, 7.786, 24.242], [0.424, 2.435, 18.607], [6.763, 6.035, 22.43], [7.88, 0.787, 22.71], [10.424, 0.467, 19.919], [4.043, 6.031, 22.234], [4.768, 8.074, 16.554], [2.463, 9.734, 18.624], [9.297, 9.534, 22.233], [7.881, 4.286, 22.716], [9.251, 7.787, 24.19], [3.997, 0.787, 24.185], [2.632, 7.784, 22.711], [6.439, 0.782, 24.235], [1.526, 4.07, 18.983], [2.821, 8.036, 20.549], [10.432, 9.051, 18.062], [6.211, 7.999, 18.024], [6.524, 5.771, 18.305], [9.245, 0.789, 24.186], [7.674, 3.758, 16.364], [9.188, 9.351, 20.092], [10.545, 6.034, 23.819], [10.551, 7.914, 20.444], [2.632, 4.286, 22.716], [5.297, 9.532, 23.813], [6.762, 2.537, 22.427], [1.517, 9.535, 22.432], [3.77, 2.214, 16.551], [8.024, 0.686, 20.511], [6.442, 4.282, 24.245], [2.149, 1.177, 16.601], [9.291, 2.54, 22.233], [5.294, 6.033, 23.821], [2.629, 0.786, 22.714], [4.042, 2.542, 22.235], [9.617, 6.037, 20.181], [7.884, 7.784, 22.715], [6.727, 0.678, 18.8], [1.513, 6.034, 22.424], [3.116, 2.853, 18.373], [5.788, 8.862, 13.951], [2.1, 7.3, 17.093], [9.434, 2.323, 20.022], [9.249, 4.292, 24.191], [4.045, 9.532, 22.229], [1.512, 2.535, 22.424], [2.874, 0.871, 20.592], [7.954, 7.521, 20.634], [1.063, 5.98, 19.196], [9.141, 6.67, 18.323], [4.118, 2.536, 20.134], [5.003, 4.218, 16.443], [10.544, 9.534, 23.82], [6.129, 5.878, 20.382], [1.194, 7.782, 24.241], [1.188, 0.786, 24.243], [5.294, 2.535, 23.82], [2.73, 4.028, 20.598], [1.192, 4.282, 24.242], [7.792, 2.636, 18.78], [4.001, 7.785, 24.184], [0.939, 0.532, 18.031], [10.543, 2.535, 23.818], [3.968, 9.717, 20.054], [7.884, 4.755, 20.581], [1.544, 7.914, 19.038], [6.768, 9.533, 22.422], [9.291, 6.037, 22.233], [7.774, 9.286, 18.612], [2.682, 9.079, 14.606], [1.608, 6.074, 15.843], [5.26, 9.783, 18.418], [5.374, 0.919, 20.274], [10.174, 5.159, 13.245], [9.565, 4.223, 14.299], [10.279, 6.822, 15.748], [10.358, 4.112, 20.278], [3.342, 9.792, 12.242], [9.099, 9.496, 15.628], [5.464, 2.128, 17.841], [8.552, 1.301, 14.804], [7.968, 3.084, 14.561], [0.949, 5.727, 13.773], [9.218, 7.842, 16.873], [6.456, 3.885, 17.855], [5.988, 6.199, 14.048], [9.726, 0.972, 16.963], [4.647, 0.547, 15.668], [7.449, 7.585, 16.445], [6.16, 3.309, 14.331], [4.788, 4.77, 14.512], [4.47, 9.289, 15.252], [5.44, 4.075, 19.706], [4.473, 7.446, 12.309], [8.653, 0.377, 16.078], [1.828, 7.46, 11.395]]}, "run_times": ["melt and quench of 2 cells with the learned potential PET-MAD, 64 runs (172 atoms): 3,131 to 8,071 s each on 4 vCPUs (AMD EPYC).", "r²SCAN relaxation, 128 runs (172 atoms): 114 to 1,486 s each on 16 vCPUs (AMD EPYC, Intel Xeon).", "HSE06 single point, 4 runs (172 atoms): 612 to 1,026 s each on 16 vCPUs (AMD EPYC, Intel Xeon)."]}